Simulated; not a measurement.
{"material": "amorphous Sc₀.₈Al₀.₂O₁.₂₉N₀.₁₄ on GaN", "family": "amorphous insulators on GaN and silicon carbide", "design": {"channel": "GaN", "host": "Sc", "guest": "Al", "share": 0.2, "nitrogen": 0.1}, "what": "one periodic stack of amorphous Sc₀.₈Al₀.₂O₁.₂₉N₀.₁₄ and GaN(0001), with two interfaces", "formula": "Al10Ga120Sc40H18N128O72", "method": "Quenched from the melt with the learned potential PET-MAD, and partly relaxed in r²SCAN with the channel's inner planes held. The barriers use this stack's line-up, HSE06 edges for the channel, and dielectric-dependent PBE0 edges for the vibrating glass. The channel is two mirrored halves, whose backs are capped with hydrogen and face each other across a gap.", "check_against_measurements": {"summary": "Barriers for holes were compared with 18 photoemission values from three groups, mostly of simple oxides on GaN. A change of insulator within one group's values was 0.63 eV off, against 1.03 eV for predicting no change, but among the metal oxides alone it was hardly better than predicting no change. Barriers for electrons failed the same check (1.6 eV off, no better than no change), and oxynitrides, the interface's own dipole and the other properties are unchecked.", "properties": {"barrier for holes": {"bar": "missed, with an error in a change of 0.63 eV, where 0.5 was allowed and predicting no change gives 1.03", "least_change_taken_as_resolved": "0.65 eV"}}, "failed": {"barrier for electrons": "an error in a change of 1.63 eV, against a bar of 0.50 and 1.60 for predicting no change"}}, "known_limit": "Against 12 measured cases on GaN and SiC, ten of this method's conduction edges were within about 0.8 eV, as often high as low. MgO's was about 3 eV too low, and that of an oxide of Al and Ti 1.5 eV too high. So a change in the barrier for electrons between insulators was no better than predicting none.", "caveats": ["By our own rule, a cell is partly crystallised if its cations' strongest Bragg peak is over half a perfect crystal's. Glassy ones have 0.15 to 0.4 of it, and some lie between.", "The hybrid's gaps of these glasses can miss those of real films by about 2 eV either way. Silica's is 9.9 eV against a measured 8.9 (Afanas'ev and Stesmans, 2000), and MgO's barriers on GaN are 2.3 eV for holes and 0.1 for electrons, against a measured 1.2 and 2.8 (Supardan and colleagues, 2019)."], "quench_ps": 13.8, "partly_crystallised": false, "strongest_bragg_peak_of_the_cations": 0.394, "barriers_ev": {"electrons": 1.268, "holes": 0.772}, "r2scan_gap_at_one_k_point_ev": 2.056, "largest_force_left_ev_angstrom": 0.22, "structure_from_learned_potential": {"lattice_angstrom": [[9.567, 5.524, 0.0], [-9.567, 5.524, 0.0], [0.0, 0.0, 46.599]], "sites_fractional": [["Ga", 0.004, 0.5001, 0.6031], ["Ga", 0.1694, 0.8332, 0.6026], ["Ga", 0.0015, 0.9979, 0.6032], ["Ga", 0.1715, 0.3335, 0.6019], ["Ga", 0.3369, 0.6673, 0.6006], ["Ga", 0.3341, 0.1676, 0.6002], ["Ga", 0.5035, 0.4992, 0.602], ["Ga", 0.671, 0.834, 0.601], ["Ga", 0.5023, 1.0, 0.6004], ["Ga", 0.666, 0.328, 0.6023], ["Ga", 0.8391, 0.6692, 0.602], ["Ga", 0.8393, 0.1684, 0.6029], ["N", 0.1683, 0.6662, 0.5885], ["N", 0.3349, 0.9991, 0.588], ["N", 0.1647, 0.165, 0.5879], ["N", 0.3376, 0.5003, 0.5881], ["N", 0.503, 0.8335, 0.5877], ["N", 0.5039, 0.3325, 0.5877], ["N", 0.6708, 0.6663, 0.5883], ["N", 0.8375, 0.0017, 0.5886], ["N", 0.6715, 0.1664, 0.5884], ["N", 0.8347, 0.4973, 0.5898], ["N", 0.0032, 0.8342, 0.5882], ["N", 0.0052, 0.3362, 0.5885], ["Ga", 0.1664, 0.6665, 0.5465], ["Ga", 0.3331, 0.9996, 0.5462], ["Ga", 0.1657, 0.1661, 0.5463], ["Ga", 0.3338, 0.4996, 0.5463], ["Ga", 0.5005, 0.8333, 0.5459], ["Ga", 0.5009, 0.3334, 0.5461], ["Ga", 0.6672, 0.6663, 0.5464], ["Ga", 0.8345, 0.0007, 0.5466], ["Ga", 0.6679, 0.167, 0.5464], ["Ga", 0.8335, 0.4995, 0.547], ["Ga", 0.0005, 0.8339, 0.5465], ["Ga", 0.0008, 0.3339, 0.5467], ["N", 0.0, 0.5, 0.5326], ["N", 0.1667, 0.8333, 0.5326], ["N", 0.0, 0.0, 0.5326], ["N", 0.1667, 0.3333, 0.5326], ["N", 0.3333, 0.6667, 0.5326], ["N", 0.3333, 0.1667, 0.5326], ["N", 0.5, 0.5, 0.5326], ["N", 0.6667, 0.8333, 0.5326], ["N", 0.5, 0.0, 0.5326], ["N", 0.6667, 0.3333, 0.5326], ["N", 0.8333, 0.6667, 0.5326], ["N", 0.8333, 0.1667, 0.5326], ["Ga", 0.0, 0.5, 0.4906], ["Ga", 0.1667, 0.8333, 0.4906], ["Ga", 0.0, 0.0, 0.4906], ["Ga", 0.1667, 0.3333, 0.4906], ["Ga", 0.3333, 0.6667, 0.4906], ["Ga", 0.3333, 0.1667, 0.4906], ["Ga", 0.5, 0.5, 0.4906], ["Ga", 0.6667, 0.8333, 0.4906], ["Ga", 0.5, 0.0, 0.4906], ["Ga", 0.6667, 0.3333, 0.4906], ["Ga", 0.8333, 0.6667, 0.4906], ["Ga", 0.8333, 0.1667, 0.4906], ["N", 0.1667, 0.6667, 0.4769], ["N", 0.3333, 1.0, 0.4769], ["N", 0.1667, 0.1667, 0.4769], ["N", 0.3333, 0.5, 0.4769], ["N", 0.5, 0.8333, 0.4769], ["N", 0.5, 0.3333, 0.4769], ["N", 0.6667, 0.6667, 0.4769], ["N", 0.8333, 1.0, 0.4769], ["N", 0.6667, 0.1667, 0.4769], ["N", 0.8333, 0.5, 0.4769], ["N", 0.0, 0.8333, 0.4769], ["N", 1.0, 0.3333, 0.4769], ["Ga", 0.1667, 0.6667, 0.4349], ["Ga", 0.3333, 1.0, 0.4349], ["Ga", 0.1667, 0.1667, 0.4349], ["Ga", 0.3333, 0.5, 0.4349], ["Ga", 0.5, 0.8333, 0.4349], ["Ga", 0.5, 0.3333, 0.4349], ["Ga", 0.6667, 0.6667, 0.4349], ["Ga", 0.8333, 1.0, 0.4349], ["Ga", 0.6667, 0.1667, 0.4349], ["Ga", 0.8333, 0.5, 0.4349], ["Ga", 0.0, 0.8333, 0.4349], ["Ga", 1.0, 0.3333, 0.4349], ["N", 0.0, 0.5, 0.4212], ["N", 0.1667, 0.8333, 0.4212], ["N", 0.0, 0.0, 0.4212], ["N", 0.1667, 0.3333, 0.4212], ["N", 0.3333, 0.6667, 0.4212], ["N", 0.3333, 0.1667, 0.4212], ["N", 0.5, 0.5, 0.4212], ["N", 0.6667, 0.8333, 0.4212], ["N", 0.5, 0.0, 0.4212], ["N", 0.6667, 0.3333, 0.4212], ["N", 0.8333, 0.6667, 0.4212], ["N", 0.8333, 0.1667, 0.4212], ["Ga", 0.0, 0.5, 0.3792], ["Ga", 0.1667, 0.8333, 0.3792], ["Ga", 0.0, 0.0, 0.3792], ["Ga", 0.1667, 0.3333, 0.3792], ["Ga", 0.3333, 0.6667, 0.3792], ["Ga", 0.3333, 0.1667, 0.3792], ["Ga", 0.5, 0.5, 0.3792], ["Ga", 0.6667, 0.8333, 0.3792], ["Ga", 0.5, 0.0, 0.3792], ["Ga", 0.6667, 0.3333, 0.3792], ["Ga", 0.8333, 0.6667, 0.3792], ["Ga", 0.8333, 0.1667, 0.3792], ["N", 0.1667, 0.6667, 0.3654], ["N", 0.3333, 1.0, 0.3654], ["N", 0.1667, 0.1667, 0.3654], ["N", 0.3333, 0.5, 0.3654], ["N", 0.5, 0.8333, 0.3654], ["N", 0.5, 0.3333, 0.3654], ["N", 0.6667, 0.6667, 0.3654], ["N", 0.8333, 1.0, 0.3654], ["N", 0.6667, 0.1667, 0.3654], ["N", 0.8333, 0.5, 0.3654], ["N", 0.0, 0.8333, 0.3654], ["N", 1.0, 0.3333, 0.3654], ["H", 0.3333, 1.0, 0.3435], ["H", 0.1667, 0.1667, 0.3435], ["H", 0.3333, 0.5, 0.3435], ["H", 0.5, 0.8333, 0.3435], ["H", 0.6667, 0.6667, 0.3435], ["H", 0.6667, 0.1667, 0.3435], ["H", 0.8333, 0.5, 0.3435], ["H", 0.0, 0.8333, 0.3435], ["H", 1.0, 0.3333, 0.3435], ["Ga", 0.9994, 0.4969, 0.0005], ["Ga", 0.1654, 0.8307, 0.0005], ["Ga", 0.0004, 0.9981, 0.0003], ["Ga", 0.1675, 0.3315, 0.0005], ["Ga", 0.3349, 0.6656, 0.0001], ["Ga", 0.3366, 0.1678, 1.0], ["Ga", 0.5001, 0.4953, 0.0001], ["Ga", 0.6657, 0.8321, 0.0006], ["Ga", 0.5019, 0.9994, 0.0004], ["Ga", 0.6637, 0.3284, 0.9976], ["Ga", 0.834, 0.6628, 0.0014], ["Ga", 0.8313, 0.1646, 0.0], ["N", 0.1671, 0.6637, 0.0138], ["N", 0.333, 0.9988, 0.0129], ["N", 0.1677, 0.1654, 0.0138], ["N", 0.3345, 0.4985, 0.0133], ["N", 0.4987, 0.8313, 0.0143], ["N", 0.5016, 0.3322, 0.0142], ["N", 0.6664, 0.6635, 0.0136], ["N", 0.8337, 0.9987, 0.0134], ["N", 0.6666, 0.1662, 0.0142], ["N", 0.8319, 0.495, 0.0135], ["N", 0.9988, 0.831, 0.0143], ["N", 0.0009, 0.3311, 0.0138], ["Ga", 0.1668, 0.6662, 0.0557], ["Ga", 0.3337, 0.0003, 0.0554], ["Ga", 0.1672, 0.1666, 0.0557], ["Ga", 0.3337, 0.4998, 0.0556], ["Ga", 0.4998, 0.8333, 0.0559], ["Ga", 0.5008, 0.3333, 0.0556], ["Ga", 0.6665, 0.6662, 0.0557], ["Ga", 0.8335, 0.0001, 0.0555], ["Ga", 0.6668, 0.1672, 0.0556], ["Ga", 0.8326, 0.4984, 0.0555], ["Ga", 1.0, 0.8332, 0.056], ["Ga", 0.0, 0.3328, 0.0557], ["N", 0.0, 0.5, 0.0695], ["N", 0.1667, 0.8333, 0.0695], ["N", 0.0, 0.0, 0.0695], ["N", 0.1667, 0.3333, 0.0695], ["N", 0.3333, 0.6667, 0.0695], ["N", 0.3333, 0.1667, 0.0695], ["N", 0.5, 0.5, 0.0695], ["N", 0.6667, 0.8333, 0.0695], ["N", 0.5, 0.0, 0.0695], ["N", 0.6667, 0.3333, 0.0695], ["N", 0.8333, 0.6667, 0.0695], ["N", 0.8333, 0.1667, 0.0695], ["Ga", 0.0, 0.5, 0.1115], ["Ga", 0.1667, 0.8333, 0.1115], ["Ga", 0.0, 0.0, 0.1115], ["Ga", 0.1667, 0.3333, 0.1115], ["Ga", 0.3333, 0.6667, 0.1115], ["Ga", 0.3333, 0.1667, 0.1115], ["Ga", 0.5, 0.5, 0.1115], ["Ga", 0.6667, 0.8333, 0.1115], ["Ga", 0.5, 0.0, 0.1115], ["Ga", 0.6667, 0.3333, 0.1115], ["Ga", 0.8333, 0.6667, 0.1115], ["Ga", 0.8333, 0.1667, 0.1115], ["N", 0.1667, 0.6667, 0.1252], ["N", 0.3333, 1.0, 0.1252], ["N", 0.1667, 0.1667, 0.1252], ["N", 0.3333, 0.5, 0.1252], ["N", 0.5, 0.8333, 0.1252], ["N", 0.5, 0.3333, 0.1252], ["N", 0.6667, 0.6667, 0.1252], ["N", 0.8333, 1.0, 0.1252], ["N", 0.6667, 0.1667, 0.1252], ["N", 0.8333, 0.5, 0.1252], ["N", 0.0, 0.8333, 0.1252], ["N", 1.0, 0.3333, 0.1252], ["Ga", 0.1667, 0.6667, 0.1672], ["Ga", 0.3333, 1.0, 0.1672], ["Ga", 0.1667, 0.1667, 0.1672], ["Ga", 0.3333, 0.5, 0.1672], ["Ga", 0.5, 0.8333, 0.1672], ["Ga", 0.5, 0.3333, 0.1672], ["Ga", 0.6667, 0.6667, 0.1672], ["Ga", 0.8333, 1.0, 0.1672], ["Ga", 0.6667, 0.1667, 0.1672], ["Ga", 0.8333, 0.5, 0.1672], ["Ga", 0.0, 0.8333, 0.1672], ["Ga", 1.0, 0.3333, 0.1672], ["N", 0.0, 0.5, 0.1809], ["N", 0.1667, 0.8333, 0.1809], ["N", 0.0, 0.0, 0.1809], ["N", 0.1667, 0.3333, 0.1809], ["N", 0.3333, 0.6667, 0.1809], ["N", 0.3333, 0.1667, 0.1809], ["N", 0.5, 0.5, 0.1809], ["N", 0.6667, 0.8333, 0.1809], ["N", 0.5, 0.0, 0.1809], ["N", 0.6667, 0.3333, 0.1809], ["N", 0.8333, 0.6667, 0.1809], ["N", 0.8333, 0.1667, 0.1809], ["Ga", 0.0, 0.5, 0.2229], ["Ga", 0.1667, 0.8333, 0.2229], ["Ga", 0.0, 0.0, 0.2229], ["Ga", 0.1667, 0.3333, 0.2229], ["Ga", 0.3333, 0.6667, 0.2229], ["Ga", 0.3333, 0.1667, 0.2229], ["Ga", 0.5, 0.5, 0.2229], ["Ga", 0.6667, 0.8333, 0.2229], ["Ga", 0.5, 0.0, 0.2229], ["Ga", 0.6667, 0.3333, 0.2229], ["Ga", 0.8333, 0.6667, 0.2229], ["Ga", 0.8333, 0.1667, 0.2229], ["N", 0.1667, 0.6667, 0.2367], ["N", 0.3333, 1.0, 0.2367], ["N", 0.1667, 0.1667, 0.2367], ["N", 0.3333, 0.5, 0.2367], ["N", 0.5, 0.8333, 0.2367], ["N", 0.5, 0.3333, 0.2367], ["N", 0.6667, 0.6667, 0.2367], ["N", 0.8333, 1.0, 0.2367], ["N", 0.6667, 0.1667, 0.2367], ["N", 0.8333, 0.5, 0.2367], ["N", 0.0, 0.8333, 0.2367], ["N", 1.0, 0.3333, 0.2367], ["H", 0.3333, 1.0, 0.2586], ["H", 0.1667, 0.1667, 0.2586], ["H", 0.3333, 0.5, 0.2586], ["H", 0.5, 0.8333, 0.2586], ["H", 0.6667, 0.6667, 0.2586], ["H", 0.6667, 0.1667, 0.2586], ["H", 0.8333, 0.5, 0.2586], ["H", 0.0, 0.8333, 0.2586], ["H", 1.0, 0.3333, 0.2586], ["O", 0.8409, 0.3179, 0.9111], ["O", 0.1581, 0.9916, 0.9126], ["O", 0.835, 0.815, 0.9121], ["Sc", 0.7114, 0.3187, 0.8305], ["Sc", 0.6645, 0.5172, 0.8723], ["Al", 0.3225, 0.2365, 0.7502], ["Sc", 0.0087, 0.5446, 0.8773], ["O", 0.1416, 0.804, 0.9615], ["O", 0.7848, 0.1822, 0.8345], ["Sc", 0.3559, 0.331, 0.6685], ["Sc", 0.4043, 0.0186, 0.7194], ["Al", 0.6157, 0.2519, 0.7622], ["N", 0.9165, 0.6272, 0.7521], ["Al", 0.1992, 0.3835, 0.7775], ["O", 0.5127, 0.4818, 0.6409], ["O", 0.158, 0.8313, 0.642], ["O", 0.2132, 0.9343, 0.8104], ["Sc", 0.1945, 0.0112, 0.6651], ["Al", 0.9324, 0.4776, 0.7659], ["N", 0.8803, 0.0248, 0.6969], ["O", 0.8113, 0.4748, 0.8599], ["O", 0.532, 0.3524, 0.8459], ["O", 0.6598, 0.6463, 0.7452], ["N", 0.6602, 0.0007, 0.9054], ["N", 0.1861, 0.2815, 0.7451], ["Sc", 0.5388, 0.6095, 0.7085], ["O", 0.4987, 0.4874, 0.9592], ["O", 0.1281, 0.696, 0.8536], ["O", 0.9977, 0.4901, 0.9599], ["O", 0.0148, 0.8827, 0.8478], ["O", 0.999, 0.9914, 0.6437], ["O", 0.3059, 0.9983, 0.8675], ["Sc", 0.3528, 0.0267, 0.7817], ["O", 0.0183, 0.5101, 0.6442], ["Al", 0.1712, 0.8649, 0.8455], ["Al", 0.5511, 0.1452, 0.6629], ["O", 0.025, 0.9972, 0.961], ["O", 0.5208, 0.6785, 0.9141], ["Sc", 0.8033, 0.8432, 0.6713], ["Sc", 0.7259, 0.4932, 0.7247], ["N", 0.3348, 0.3337, 0.9084], ["O", 0.7401, 0.6625, 0.6923], ["Sc", 0.5049, 0.843, 0.936], ["Sc", 0.1194, 0.0936, 0.8172], ["O", 0.2661, 0.0565, 0.7434], ["Sc", 0.9808, 0.3353, 0.8223], ["N", 0.6512, 0.3224, 0.9572], ["O", 0.834, 0.1806, 0.9607], ["O", 0.6742, 0.6905, 0.8589], ["Sc", 0.1802, 0.1644, 0.9391], ["Sc", 0.5045, 0.8339, 0.6607], ["Al", 0.3226, 0.9852, 0.9054], ["O", 0.7385, 0.682, 0.7979], ["O", 0.8359, 0.4875, 0.6879], ["O", 0.3337, 0.6616, 0.9595], ["O", 0.1873, 0.3441, 0.642], ["Sc", 0.169, 0.4326, 0.721], ["N", 0.5171, 0.3431, 0.7552], ["O", 0.3476, 0.1967, 0.9605], ["O", 0.5347, 0.0747, 0.7526], ["Sc", 0.8214, 0.4816, 0.9366], ["Sc", 0.0832, 0.818, 0.7371], ["O", 0.6695, 0.8372, 0.6403], ["O", 0.1841, 0.6164, 0.702], ["Sc", 0.9914, 0.0729, 0.7341], ["O", 0.6051, 0.848, 0.795], ["O", 0.1803, 0.1661, 0.687], ["O", 0.8413, 0.9822, 0.8641], ["Sc", 0.3448, 0.5016, 0.934], ["O", 0.2737, 0.8327, 0.7465], ["Sc", 0.8221, 0.1465, 0.8817], ["O", 0.4029, 0.1082, 0.6833], ["Sc", 0.6809, 0.5036, 0.6625], ["Sc", 0.996, 0.3231, 0.9382], ["Sc", 0.1719, 0.3336, 0.8829], ["O", 0.6161, 0.8089, 0.6939], ["O", 0.8511, 0.671, 0.6421], ["O", 0.6756, 0.152, 0.6889], ["O", 0.4065, 0.6487, 0.7401], ["O", 0.2993, 0.1894, 0.791], ["O", 0.524, 0.9984, 0.9613], ["Sc", 0.1963, 0.5136, 0.6628], ["Sc", 0.0167, 0.1653, 0.6661], ["O", 0.6494, 0.4821, 0.9145], ["Sc", 0.7623, 0.0296, 0.7926], ["O", 0.3245, 0.1726, 0.6388], ["O", 0.5118, 0.0016, 0.6405], ["O", 0.9561, 0.8903, 0.752], ["O", 0.6467, 0.8102, 0.9617], ["Sc", 0.3683, 0.2158, 0.8744], ["O", 0.1007, 0.2731, 0.8055], ["O", 0.5658, 0.2178, 0.7997], ["O", 0.876, 0.4175, 0.8022], ["O", 0.0912, 0.4601, 0.7639], ["O", 0.3794, 0.4808, 0.7909], ["O", 0.4625, 0.1648, 0.9109], ["O", 0.8709, 0.1955, 0.6417], ["O", 0.328, 0.838, 0.9165], ["Sc", 0.4762, 0.3619, 0.7996], ["O", 0.345, 0.6747, 0.6408], ["O", 0.9981, 0.6458, 0.9136], ["O", 0.9109, 0.995, 0.8062], ["O", 0.0157, 0.1804, 0.9063], ["O", 0.6612, 0.3087, 0.644], ["O", 0.4369, 0.8755, 0.7007], ["O", 0.7793, 0.3515, 0.7465], ["Al", 0.4977, 0.3211, 0.9372], ["Sc", 0.6636, 0.1561, 0.9362], ["Sc", 0.1713, 0.6692, 0.9373], ["Sc", 0.8536, 0.326, 0.6705], ["Al", 0.825, 0.7197, 0.7644], ["Sc", 0.7032, 0.0099, 0.7134], ["O", 0.027, 0.3391, 0.6899], ["Sc", 0.5348, 0.6681, 0.7755], ["Sc", 0.6884, 0.8343, 0.8895], ["O", 0.1699, 0.4917, 0.9128], ["O", 0.3308, 0.486, 0.6908], ["Sc", 0.0107, 0.6763, 0.6672], ["O", 0.817, 0.0678, 0.7512], ["O", 0.8326, 0.657, 0.9605], ["O", 0.0822, 0.8412, 0.6951], ["O", 0.5381, 0.4194, 0.6955], ["Al", 0.3249, 0.7358, 0.7239], ["Sc", 0.8191, 0.8192, 0.8304], ["N", 0.1776, 0.1771, 0.8577], ["Sc", 0.6689, 0.666, 0.9405], ["Sc", 0.9991, 0.8276, 0.9379], ["O", 0.0332, 0.3791, 0.8618], ["O", 0.1693, 0.33, 0.9597], ["Sc", 0.0227, 0.0071, 0.8812]]}, "structure_after_r2scan": {"lattice_angstrom": [[9.567, 5.524, 0.0], [-9.567, 5.524, 0.0], [0.0, 0.0, 46.599]], "sites_fractional": [["Ga", 0.0048, 0.5009, 0.603], ["Ga", 0.1703, 0.8341, 0.603], ["Ga", 0.0034, 0.9985, 0.603], ["Ga", 0.1727, 0.3339, 0.6015], ["Ga", 0.3378, 0.6678, 0.6], ["Ga", 0.3358, 0.168, 0.6011], ["Ga", 0.505, 0.5002, 0.6021], ["Ga", 0.6729, 0.8358, 0.6003], ["Ga", 0.5033, 0.0013, 0.6008], ["Ga", 0.6665, 0.3283, 0.6025], ["Ga", 0.8404, 0.6702, 0.6024], ["Ga", 0.8408, 0.1692, 0.6028], ["N", 0.1692, 0.6675, 0.5885], ["N", 0.3358, 0.9998, 0.5883], ["N", 0.1675, 0.1657, 0.5881], ["N", 0.3392, 0.501, 0.588], ["N", 0.5041, 0.8352, 0.5876], ["N", 0.5046, 0.333, 0.5879], ["N", 0.6722, 0.6672, 0.5883], ["N", 0.8401, 0.0034, 0.5882], ["N", 0.6724, 0.1671, 0.5885], ["N", 0.8351, 0.498, 0.5899], ["N", 0.0045, 0.8344, 0.5882], ["N", 0.0066, 0.3372, 0.5883], ["Ga", 0.1664, 0.6669, 0.5466], ["Ga", 0.3331, 0.9996, 0.5465], ["Ga", 0.1662, 0.1662, 0.5464], ["Ga", 0.3341, 0.4997, 0.5462], ["Ga", 0.5006, 0.8338, 0.5459], ["Ga", 0.5008, 0.3333, 0.5464], ["Ga", 0.6674, 0.6663, 0.5465], ["Ga", 0.835, 0.0012, 0.5465], ["Ga", 0.6679, 0.1671, 0.5465], ["Ga", 0.8335, 0.4996, 0.5471], ["Ga", 0.0006, 0.8339, 0.5466], ["Ga", 0.001, 0.3341, 0.5467], ["N", 0.0, 0.5, 0.5326], ["N", 0.1667, 0.8333, 0.5326], ["N", 0.0, 0.0, 0.5326], ["N", 0.1667, 0.3333, 0.5326], ["N", 0.3333, 0.6667, 0.5326], ["N", 0.3333, 0.1667, 0.5326], ["N", 0.5, 0.5, 0.5326], ["N", 0.6667, 0.8333, 0.5326], ["N", 0.5, 0.0, 0.5326], ["N", 0.6667, 0.3333, 0.5326], ["N", 0.8333, 0.6667, 0.5326], ["N", 0.8333, 0.1667, 0.5326], ["Ga", 0.0, 0.5, 0.4906], ["Ga", 0.1667, 0.8333, 0.4906], ["Ga", 0.0, 0.0, 0.4906], ["Ga", 0.1667, 0.3333, 0.4906], ["Ga", 0.3333, 0.6667, 0.4906], ["Ga", 0.3333, 0.1667, 0.4906], ["Ga", 0.5, 0.5, 0.4906], ["Ga", 0.6667, 0.8333, 0.4906], ["Ga", 0.5, 0.0, 0.4906], ["Ga", 0.6667, 0.3333, 0.4906], ["Ga", 0.8333, 0.6667, 0.4906], ["Ga", 0.8333, 0.1667, 0.4906], ["N", 0.1667, 0.6667, 0.4769], ["N", 0.3333, 1.0, 0.4769], ["N", 0.1667, 0.1667, 0.4769], ["N", 0.3333, 0.5, 0.4769], ["N", 0.5, 0.8333, 0.4769], ["N", 0.5, 0.3333, 0.4769], ["N", 0.6667, 0.6667, 0.4769], ["N", 0.8333, 1.0, 0.4769], ["N", 0.6667, 0.1667, 0.4769], ["N", 0.8333, 0.5, 0.4769], ["N", 0.0, 0.8333, 0.4769], ["N", 1.0, 0.3333, 0.4769], ["Ga", 0.1667, 0.6667, 0.4349], ["Ga", 0.3333, 1.0, 0.4349], ["Ga", 0.1667, 0.1667, 0.4349], ["Ga", 0.3333, 0.5, 0.4349], ["Ga", 0.5, 0.8333, 0.4349], ["Ga", 0.5, 0.3333, 0.4349], ["Ga", 0.6667, 0.6667, 0.4349], ["Ga", 0.8333, 1.0, 0.4349], ["Ga", 0.6667, 0.1667, 0.4349], ["Ga", 0.8333, 0.5, 0.4349], ["Ga", 0.0, 0.8333, 0.4349], ["Ga", 1.0, 0.3333, 0.4349], ["N", 0.0, 0.5, 0.4212], ["N", 0.1667, 0.8333, 0.4212], ["N", 0.0, 0.0, 0.4212], ["N", 0.1667, 0.3333, 0.4212], ["N", 0.3333, 0.6667, 0.4212], ["N", 0.3333, 0.1667, 0.4212], ["N", 0.5, 0.5, 0.4212], ["N", 0.6667, 0.8333, 0.4212], ["N", 0.5, 0.0, 0.4212], ["N", 0.6667, 0.3333, 0.4212], ["N", 0.8333, 0.6667, 0.4212], ["N", 0.8333, 0.1667, 0.4212], ["Ga", 0.0, 0.5, 0.3792], ["Ga", 0.1667, 0.8333, 0.3792], ["Ga", 0.0, 0.0, 0.3792], ["Ga", 0.1667, 0.3333, 0.3792], ["Ga", 0.3333, 0.6667, 0.3792], ["Ga", 0.3333, 0.1667, 0.3792], ["Ga", 0.5, 0.5, 0.3792], ["Ga", 0.6667, 0.8333, 0.3792], ["Ga", 0.5, 0.0, 0.3792], ["Ga", 0.6667, 0.3333, 0.3792], ["Ga", 0.8333, 0.6667, 0.3792], ["Ga", 0.8333, 0.1667, 0.3792], ["N", 0.1667, 0.6667, 0.3654], ["N", 0.3333, 1.0, 0.3654], ["N", 0.1667, 0.1667, 0.3654], ["N", 0.3333, 0.5, 0.3654], ["N", 0.5, 0.8333, 0.3654], ["N", 0.5, 0.3333, 0.3654], ["N", 0.6667, 0.6667, 0.3654], ["N", 0.8333, 1.0, 0.3654], ["N", 0.6667, 0.1667, 0.3654], ["N", 0.8333, 0.5, 0.3654], ["N", 0.0, 0.8333, 0.3654], ["N", 1.0, 0.3333, 0.3654], ["H", 0.3333, 1.0, 0.3435], ["H", 0.1667, 0.1667, 0.3435], ["H", 0.3333, 0.5, 0.3435], ["H", 0.5, 0.8333, 0.3435], ["H", 0.6667, 0.6667, 0.3435], ["H", 0.6667, 0.1667, 0.3435], ["H", 0.8333, 0.5, 0.3435], ["H", 0.0, 0.8333, 0.3435], ["H", 1.0, 0.3333, 0.3435], ["Ga", 0.995, 0.4985, 0.0004], ["Ga", 0.1604, 0.8316, 0.0001], ["Ga", 0.9962, 0.9985, 0.0002], ["Ga", 0.1633, 0.3326, 0.0006], ["Ga", 0.3302, 0.6671, 1.0], ["Ga", 0.3319, 0.1691, 0.9995], ["Ga", 0.4955, 0.4963, 1.0], ["Ga", 0.6608, 0.8327, 0.0005], ["Ga", 0.4968, 0.9996, 0.0012], ["Ga", 0.6582, 0.3297, 0.9977], ["Ga", 0.8297, 0.6641, 0.001], ["Ga", 0.8275, 0.1657, 0.0007], ["N", 0.1631, 0.6652, 0.0137], ["N", 0.3281, 0.9999, 0.0129], ["N", 0.1636, 0.1662, 0.0137], ["N", 0.3306, 0.5001, 0.0132], ["N", 0.4945, 0.8317, 0.0145], ["N", 0.4964, 0.333, 0.0142], ["N", 0.6623, 0.6644, 0.0136], ["N", 0.8296, 0.999, 0.0134], ["N", 0.6625, 0.1673, 0.0143], ["N", 0.8278, 0.4964, 0.0134], ["N", 0.9946, 0.8317, 0.0143], ["N", 0.9974, 0.3329, 0.0139], ["Ga", 0.1663, 0.6665, 0.0555], ["Ga", 0.3326, 0.0003, 0.0553], ["Ga", 0.1666, 0.1666, 0.0555], ["Ga", 0.3333, 0.5002, 0.0555], ["Ga", 0.4992, 0.8331, 0.0559], ["Ga", 0.5001, 0.3333, 0.0556], ["Ga", 0.666, 0.6662, 0.0555], ["Ga", 0.833, 0.9999, 0.0555], ["Ga", 0.6662, 0.1675, 0.0557], ["Ga", 0.8321, 0.4989, 0.0553], ["Ga", 0.9993, 0.8332, 0.0558], ["Ga", 0.9998, 0.3334, 0.0557], ["N", 0.0, 0.5, 0.0695], ["N", 0.1667, 0.8333, 0.0695], ["N", 0.0, 0.0, 0.0695], ["N", 0.1667, 0.3333, 0.0695], ["N", 0.3333, 0.6667, 0.0695], ["N", 0.3333, 0.1667, 0.0695], ["N", 0.5, 0.5, 0.0695], ["N", 0.6667, 0.8333, 0.0695], ["N", 0.5, 0.0, 0.0695], ["N", 0.6667, 0.3333, 0.0695], ["N", 0.8333, 0.6667, 0.0695], ["N", 0.8333, 0.1667, 0.0695], ["Ga", 0.0, 0.5, 0.1115], ["Ga", 0.1667, 0.8333, 0.1115], ["Ga", 0.0, 0.0, 0.1115], ["Ga", 0.1667, 0.3333, 0.1115], ["Ga", 0.3333, 0.6667, 0.1115], ["Ga", 0.3333, 0.1667, 0.1115], ["Ga", 0.5, 0.5, 0.1115], ["Ga", 0.6667, 0.8333, 0.1115], ["Ga", 0.5, 0.0, 0.1115], ["Ga", 0.6667, 0.3333, 0.1115], ["Ga", 0.8333, 0.6667, 0.1115], ["Ga", 0.8333, 0.1667, 0.1115], ["N", 0.1667, 0.6667, 0.1252], ["N", 0.3333, 1.0, 0.1252], ["N", 0.1667, 0.1667, 0.1252], ["N", 0.3333, 0.5, 0.1252], ["N", 0.5, 0.8333, 0.1252], ["N", 0.5, 0.3333, 0.1252], ["N", 0.6667, 0.6667, 0.1252], ["N", 0.8333, 1.0, 0.1252], ["N", 0.6667, 0.1667, 0.1252], ["N", 0.8333, 0.5, 0.1252], ["N", 0.0, 0.8333, 0.1252], ["N", 1.0, 0.3333, 0.1252], ["Ga", 0.1667, 0.6667, 0.1672], ["Ga", 0.3333, 1.0, 0.1672], ["Ga", 0.1667, 0.1667, 0.1672], ["Ga", 0.3333, 0.5, 0.1672], ["Ga", 0.5, 0.8333, 0.1672], ["Ga", 0.5, 0.3333, 0.1672], ["Ga", 0.6667, 0.6667, 0.1672], ["Ga", 0.8333, 1.0, 0.1672], ["Ga", 0.6667, 0.1667, 0.1672], ["Ga", 0.8333, 0.5, 0.1672], ["Ga", 0.0, 0.8333, 0.1672], ["Ga", 1.0, 0.3333, 0.1672], ["N", 0.0, 0.5, 0.1809], ["N", 0.1667, 0.8333, 0.1809], ["N", 0.0, 0.0, 0.1809], ["N", 0.1667, 0.3333, 0.1809], ["N", 0.3333, 0.6667, 0.1809], ["N", 0.3333, 0.1667, 0.1809], ["N", 0.5, 0.5, 0.1809], ["N", 0.6667, 0.8333, 0.1809], ["N", 0.5, 0.0, 0.1809], ["N", 0.6667, 0.3333, 0.1809], ["N", 0.8333, 0.6667, 0.1809], ["N", 0.8333, 0.1667, 0.1809], ["Ga", 0.0, 0.5, 0.2229], ["Ga", 0.1667, 0.8333, 0.2229], ["Ga", 0.0, 0.0, 0.2229], ["Ga", 0.1667, 0.3333, 0.2229], ["Ga", 0.3333, 0.6667, 0.2229], ["Ga", 0.3333, 0.1667, 0.2229], ["Ga", 0.5, 0.5, 0.2229], ["Ga", 0.6667, 0.8333, 0.2229], ["Ga", 0.5, 0.0, 0.2229], ["Ga", 0.6667, 0.3333, 0.2229], ["Ga", 0.8333, 0.6667, 0.2229], ["Ga", 0.8333, 0.1667, 0.2229], ["N", 0.1667, 0.6667, 0.2367], ["N", 0.3333, 1.0, 0.2367], ["N", 0.1667, 0.1667, 0.2367], ["N", 0.3333, 0.5, 0.2367], ["N", 0.5, 0.8333, 0.2367], ["N", 0.5, 0.3333, 0.2367], ["N", 0.6667, 0.6667, 0.2367], ["N", 0.8333, 1.0, 0.2367], ["N", 0.6667, 0.1667, 0.2367], ["N", 0.8333, 0.5, 0.2367], ["N", 0.0, 0.8333, 0.2367], ["N", 1.0, 0.3333, 0.2367], ["H", 0.3333, 1.0, 0.2586], ["H", 0.1667, 0.1667, 0.2586], ["H", 0.3333, 0.5, 0.2586], ["H", 0.5, 0.8333, 0.2586], ["H", 0.6667, 0.6667, 0.2586], ["H", 0.6667, 0.1667, 0.2586], ["H", 0.8333, 0.5, 0.2586], ["H", 0.0, 0.8333, 0.2586], ["H", 1.0, 0.3333, 0.2586], ["O", 0.8252, 0.3196, 0.913], ["O", 0.1405, 0.9941, 0.9115], ["O", 0.8179, 0.8092, 0.9115], ["Sc", 0.7004, 0.3375, 0.8335], ["Sc", 0.6552, 0.5438, 0.8726], ["Al", 0.3079, 0.2364, 0.7518], ["Sc", 0.9926, 0.5516, 0.8758], ["O", 0.1285, 0.8047, 0.9614], ["O", 0.7369, 0.191, 0.8448], ["Sc", 0.3588, 0.331, 0.6687], ["Sc", 0.415, 0.026, 0.723], ["Al", 0.6092, 0.2701, 0.7651], ["N", 0.9174, 0.6375, 0.7544], ["Al", 0.1921, 0.4032, 0.778], ["O", 0.5162, 0.4845, 0.641], ["O", 0.1594, 0.8324, 0.6425], ["O", 0.2115, 0.911, 0.807], ["Sc", 0.1956, 0.0096, 0.6668], ["Al", 0.9293, 0.4817, 0.7678], ["N", 0.8804, 0.0193, 0.6949], ["O", 0.7997, 0.5002, 0.8605], ["O", 0.5197, 0.3754, 0.8472], ["O", 0.6615, 0.65, 0.7446], ["N", 0.6435, 0.0027, 0.9077], ["N", 0.1729, 0.2837, 0.747], ["Sc", 0.538, 0.6053, 0.7078], ["O", 0.4878, 0.4889, 0.9592], ["O", 0.1015, 0.7128, 0.8543], ["O", 0.9875, 0.4934, 0.96], ["O", 0.0041, 0.9194, 0.8399], ["O", 0.0038, 0.9927, 0.6432], ["O", 0.2813, 0.0092, 0.8654], ["Sc", 0.3557, 0.0497, 0.7863], ["O", 0.0186, 0.5092, 0.6438], ["Al", 0.1507, 0.8774, 0.8422], ["Al", 0.5461, 0.1449, 0.6636], ["O", 0.0139, 0.9976, 0.9608], ["O", 0.5096, 0.6818, 0.9138], ["Sc", 0.8067, 0.8382, 0.6698], ["Sc", 0.7401, 0.5095, 0.7242], ["N", 0.32, 0.3398, 0.9085], ["O", 0.7444, 0.6606, 0.6926], ["Sc", 0.4893, 0.8453, 0.9359], ["Sc", 0.0987, 0.1244, 0.817], ["O", 0.2679, 0.0598, 0.7457], ["Sc", 0.9332, 0.2808, 0.8245], ["N", 0.6382, 0.325, 0.9575], ["O", 0.8255, 0.1831, 0.9617], ["O", 0.6663, 0.7176, 0.8565], ["Sc", 0.1662, 0.1666, 0.9388], ["Sc", 0.5059, 0.8322, 0.6594], ["Al", 0.3051, 0.9892, 0.903], ["O", 0.7352, 0.718, 0.7968], ["O", 0.8431, 0.4911, 0.6882], ["O", 0.3211, 0.6643, 0.9595], ["O", 0.1895, 0.3412, 0.6414], ["Sc", 0.1694, 0.4366, 0.7205], ["N", 0.4977, 0.3434, 0.7577], ["O", 0.3356, 0.2002, 0.9602], ["O", 0.5451, 0.0872, 0.7593], ["Sc", 0.8081, 0.4824, 0.936], ["Sc", 0.0901, 0.8303, 0.7391], ["O", 0.6729, 0.8425, 0.6393], ["O", 0.1913, 0.6249, 0.698], ["Sc", 0.983, 0.0763, 0.7334], ["O", 0.581, 0.855, 0.7911], ["O", 0.1821, 0.168, 0.6872], ["O", 0.8307, 0.9986, 0.8657], ["Sc", 0.3343, 0.505, 0.9342], ["O", 0.2767, 0.8353, 0.7426], ["Sc", 0.8011, 0.1559, 0.8843], ["O", 0.4003, 0.1005, 0.6858], ["Sc", 0.6843, 0.5031, 0.6624], ["Sc", 0.986, 0.3265, 0.9389], ["Sc", 0.1547, 0.3455, 0.883], ["O", 0.6154, 0.799, 0.6913], ["O", 0.8528, 0.6735, 0.6425], ["O", 0.6766, 0.158, 0.6888], ["O", 0.4024, 0.6459, 0.7376], ["O", 0.2811, 0.1903, 0.7943], ["O", 0.5093, 0.9973, 0.9622], ["Sc", 0.1974, 0.511, 0.6619], ["Sc", 0.0182, 0.1646, 0.6654], ["O", 0.6358, 0.485, 0.9141], ["Sc", 0.7032, 0.0431, 0.783], ["O", 0.335, 0.1705, 0.64], ["O", 0.5104, 0.0025, 0.6408], ["O", 0.9587, 0.9045, 0.7539], ["O", 0.633, 0.8096, 0.9619], ["Sc", 0.3568, 0.2312, 0.8747], ["O", 0.1088, 0.309, 0.8082], ["O", 0.5558, 0.2376, 0.8025], ["O", 0.8648, 0.3947, 0.8027], ["O", 0.0894, 0.4743, 0.7612], ["O", 0.3741, 0.4946, 0.7902], ["O", 0.4423, 0.1687, 0.9098], ["O", 0.8718, 0.1952, 0.6415], ["O", 0.3129, 0.8441, 0.9155], ["Sc", 0.4568, 0.3697, 0.8017], ["O", 0.3466, 0.6734, 0.64], ["O", 0.9845, 0.6462, 0.9136], ["O", 0.8718, 0.0649, 0.8084], ["O", 0.0083, 0.1873, 0.9075], ["O", 0.6609, 0.3084, 0.6442], ["O", 0.4584, 0.8897, 0.7019], ["O", 0.7713, 0.3622, 0.7485], ["Al", 0.4852, 0.3245, 0.9368], ["Sc", 0.6527, 0.1571, 0.9388], ["Sc", 0.1589, 0.6723, 0.9365], ["Sc", 0.8541, 0.3259, 0.6701], ["Al", 0.8248, 0.7329, 0.7648], ["Sc", 0.6983, 0.0018, 0.7088], ["O", 0.0286, 0.3396, 0.6894], ["Sc", 0.5318, 0.6751, 0.7738], ["Sc", 0.6767, 0.8429, 0.8902], ["O", 0.1585, 0.4968, 0.913], ["O", 0.3296, 0.4821, 0.6902], ["Sc", 0.018, 0.6772, 0.6686], ["O", 0.7973, 0.0566, 0.7468], ["O", 0.8217, 0.6596, 0.9604], ["O", 0.0784, 0.8411, 0.6963], ["O", 0.5412, 0.4184, 0.6953], ["Al", 0.3298, 0.7404, 0.721], ["Sc", 0.7952, 0.8628, 0.8278], ["N", 0.1646, 0.1946, 0.8576], ["Sc", 0.6574, 0.6681, 0.9404], ["Sc", 0.9869, 0.8283, 0.9371], ["O", 0.0051, 0.3733, 0.862], ["O", 0.1591, 0.3332, 0.96], ["Sc", 0.014, 0.0211, 0.88]]}, "definitions": "The barrier for holes is the channel's valence edge less the insulator's, and that for electrons is the insulator's conduction edge less the channel's. By our own rule, the glass's valence edge passes over one filled level for every 20 anions, which in oxides usually puts it 0.2 to 0.7 eV under the highest, and with nitrogen can put it further. Its conduction edge passes over up to as many empty levels that are spread over fewer than ten atoms.", "run_times": ["r²SCAN and HSE06 on the channel's crystal (4 atoms): 11 s on 16 vCPUs (Intel Xeon).", "melt, quench and vibrations of the glass with PET-MAD, 6 runs (109 atoms): 1,763 to 2,890 s each on 4 vCPUs (AMD EPYC).", "r²SCAN relaxation of the glass in the DFT code, 6 runs (109 atoms): 125 to 266 s each on 16 vCPUs (AMD EPYC, Intel Xeon).", "levels of the glass in the DFT code, once with HSE06 and twice with dielectric-dependent PBE0, 6 runs (109 atoms): 244 to 456 s each on 16 vCPUs (AMD EPYC, Intel Xeon).", "melt and quench of the insulator on the channel with PET-MAD, 10 runs (298 atoms): 784 to 1,813 s each on 16 vCPUs (AMD EPYC, Intel Xeon).", "r²SCAN relaxation of the stack in the DFT code, 10 runs (388 atoms): 378 to 785 s each on 16 vCPUs (AMD EPYC, Intel Xeon)."]}